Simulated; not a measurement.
{"formula": "ZrCl4", "space_group": "P2/c", "property": "a structure, formation energy and energy above competing phases from up to four learned potentials", "method": {"name": "a look by learned potentials, starting from the crystal as relaxed in r²SCAN+rVV10", "program": "UPET 0.3.1; MACE 0.3.16; ASE 3.30", "run_in": "the learned potential PET-MAD", "as_run": ["Learned potentials relaxed the crystal again, with its symmetry kept, so the structure and all values here come from their relaxations and not from DFT's. They give no moments and no gap. This is PET-MAD's structure."], "in_general": "Up to four learned potentials, and not DFT, relax the crystal, its elements and its likeliest competing phases: PET-MAD 1.6 and PET-OMATPES, which learned r²SCAN, and PET-OMat and MACE-MPA-0, which learned PBE. The first that suits it gives the values. None has dispersion or tells magnetic orders apart. For nine in ten dense, nonmagnetic crystals, volume was within 1% of r²SCAN's, and energy above competing phases within 25 meV per atom. ASE relaxes each structure, and our own scripts compare their energies. A gas is taken as a solid, with a fixed correction to r²SCAN's gas in the potentials that learned that functional.", "caveats": ["This crystal's bonds form no network in three dimensions. If its parts are held together only weakly, the volume can be far off, since the energy then changes little with the gaps between them and no potential has dispersion.", "A structure of 1931 has it as cubic. This is the accepted monoclinic one, with chains of octahedra."]}, "notes": ["potential | learned from | space group | volume (Å³ per atom) | formation energy (eV per atom) | height above the lowest mixture (meV per atom) | height above the formula's lowest other listed structure (meV per atom)", "Fixed settings of the potentials' relaxations of a crystal and its competing phases, unless a run says otherwise: BFGS moves the atoms and the cell together, in steps of up to 0.15 Å, until the forces are under 0.003 eV/Å or ten energies in a row lie within 0.04 meV per atom. It stops after 300 steps, or fewer in a cell of over 20 atoms, and has then settled only if its energy moved by under 2 meV per atom in the last fifth of those steps."], "caution": "Some of these results are doubtful; see the notes after them.", "values": {"volume_in_a_learned_potential_at_its_own_relaxed_structure_in_Å³_per_atom": 29.21, "formation_energy_in_a_learned_potential_at_its_own_relaxed_structures_in_eV_per_atom": -2.108, "energy_above_competing_phases_in_a_learned_potential_at_its_own_relaxed_structures_in_meV_per_atom": -436}, "structure": {"cell": {"a": 6.307, "b": 7.341, "c": 6.214, "beta": 109.05}, "sites": [["Zr", "2e", 0, 0.1672, 0.25], ["Cl", "4g", 0.2306, 0.1093, 0.9973], ["Cl", "4g", 0.2572, 0.3684, 0.4852]], "relaxed_in": "r²SCAN+rVV10", "starting_structure": "a measured one from the Crystallography Open Database"}, "notes_on_the_results": {"notes": ["Learned potentials relaxed the crystal again, with its symmetry kept, so the structure and all values here come from their relaxations and not from DFT's. They give no moments and no gap. This is PET-MAD's structure.", "Relaxed ZrCl₄: space group P2/c, 10 atoms in the primitive cell, 29.21 Å³ per atom, 2.65 g/cm³", "{\"group\": \"P2/c\", \"cell\": {\"a\": 6.485, \"b\": 7.549, \"c\": 6.302, \"beta\": 108.8}, \"sites\": [[\"Zr\", \"2e\", 0, 0.1632, 0.25], [\"Cl\", \"4g\", 0.2233, 0.1056, 0.9982], [\"Cl\", \"4g\", 0.2519, 0.3592, 0.4783]]}", "Neighbours: Zr has 6 Cl (2 at 2.33, 2 at 2.51 and 2 at 2.68 Å) [ZrCl₆ octahedron, uneven bonds, angles 79 to 101°]. Cl1 has 2 Zr at 2.51 and 2.68 Å (101° apart). Cl2 has 1 Zr at 2.33 Å.", "The strongest bonds, judged by their lengths, form chains, and the shortest contact between those is Cl–Cl at 3.79 Å.", "PET-MAD | r²SCAN | P2/c | 29.21 | −2.108 | −436 | 0", "PET-OMATPES | r²SCAN | P2/c | 29.58 | −2.090 | −420 | −1", "PET-OMat | PBE | P2/c | 34.54 | −1.812 | −404 | 0", "MACE-MPA-0 | PBE | P2/c | 36.34 | −1.784 | −376 | −1", "Each potential's energies are on its own scale. It relaxed the elements too, and the listed phases that were likeliest to compete: 5 compounds of other formulas and 2 other structures of this formula. In PET-MAD the energy above these competing phases is −436 meV per atom, which is the height above the mixture. The crystal lies within 5 meV per atom of the lowest other listed structure in that potential, which counts as a tie.", "In PET-MAD and MACE-MPA-0, the lowest mixture is 80% ZrCl₃ (from the Materials Project, space group P6_3/mcm) and 20% elemental Cl (based on a solid in space group Cmce), by atoms. In PET-OMATPES and PET-OMat, it is 80% ZrCl₃ (from the Materials Project, space group C2/m) and 20% elemental Cl (based on a solid in space group Cmce), by atoms. In each potential, the formula's lowest other listed structure is ZrCl₄ (space group P2/c).", "In PET-OMat and MACE-MPA-0, which learned PBE, the volume is at least 16% larger than in PET-MAD and PET-OMATPES, which learned r²SCAN, where about 2% is usual. This crystal's bonds form no network in three dimensions. If its parts are held together only weakly, the volume can be far off, since the energy then changes little with the gaps between them and no potential has dispersion.", "Relaxing the crystal took 24 steps in PET-MAD, 20 steps in PET-OMATPES (from PET-MAD's result), 30 steps in PET-OMat and 47 steps in MACE-MPA-0."]}, "run_times": {"this_calculation": ["The learned potentials MACE-MPA-0, PET-MAD, PET-OMat and PET-OMATPES, relaxation in each, 12 runs: from 22 s (2 atoms) to 1.9 min (20 atoms) on 4 vCPUs (AMD EPYC), summing to 8.4 min."]}}